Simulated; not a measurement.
{"formula": "AgCr(SO4)2", "space_group": "C2/m", "property": "dielectric response", "method": {"name": "r²SCAN+U (U = 1 eV on Cr) finite displacements for the vibrations and the Born charges, by forces and Berry phases, and HSE06 perturbation theory for the electronic permittivity, at 0 K, in its magnetic order and averaged over that order's domains", "program": "dft", "known_error": "In our tests of this method on magnetic insulators in which HSE06 gave a value, most of them with a U, the electronic permittivity was typically 5% from the measured one (12 crystals, whose mean errors reached 10%), and the static one typically 7% (15, many measured at room temperature, whose mean errors reached 21%)."}, "notes": ["Perturbation theory here doesn't take r²SCAN with spin, so the electronic permittivity is HSE06's, on the same structure.", "The indices and the reflectance, at normal incidence, hold well below the gap and above the vibrations, and the polarisability is by Clausius and Mossotti's relation. A single permittivity is a mean over directions, and the single index and the reflectance follow from the mean electronic permittivity. The principal indices are listed lowest first, and the birefringence is their spread.", "Tensors have x along a and y in the plane of a and b, and a Born tensor is that of the atom at its site's listed position, with a row for each direction of the field. An element's sites are numbered in the structure's order.", "The listed frequencies are harmonic, at Γ and transverse, with each degenerate set given once. Stability away from Γ wasn't calculated.", "The remaining notes are on the crystal's structure and ground state.", "In our tests on oxides, the gap in r²SCAN with a U missed measured ones by 0.5 eV on average, and was about as often too wide as too narrow.", "r²SCAN+U can choose the wrong magnetic order, or give one to a crystal that really has none."], "structure": {"cell": {"a": 7.998, "b": 5.16, "c": 7.249, "beta": 91.18}, "sites": [["Ag", "2a", 0, 0, 0], ["Cr", "2c", 0, 0, 0.5], ["S", "4i", 0.3597, 0, 0.7135], ["O", "4i", 0.2401, 0, 0.5556], ["O", "4i", 0.2852, 0, 0.893], ["O", "8j", 0.0305, 0.2657, 0.3044]], "relaxed_in": "r²SCAN+U (U = 1 eV on Cr)", "starting_structure": "a calculated one from the Materials Project"}, "values": {"static_permittivity": 7.79, "electronic_permittivity": 3.0, "ionic_permittivity": 4.8, "refractive_index": 1.73, "principal_refractive_indices": [1.698, 1.744, 1.752], "birefringence": 0.054, "reflectance_below_the_gap": 0.072, "electronic_polarisability_Å3_per_formula_unit": 14.3, "static_permittivity_tensor": [[6.47, 0, 0.3], [0, 11.5, 0], [0.3, 0, 5.46]], "electronic_permittivity_tensor": [[3.01, 0, -0.06], [0, 3.07, 0], [-0.06, 0, 2.92]], "born_charges_e": [{"site": "Ag", "mean": 1.44, "tensor": [[1.4, 0, 0.04], [0, 1.23, 0], [-0.21, 0, 1.71]]}, {"site": "Cr", "mean": 3.57, "tensor": [[3.81, 0, -0.51], [0, 3.95, 0], [0.47, 0, 2.95]]}, {"site": "S", "mean": 4.23, "tensor": [[4.23, 0, 0.61], [0, 4.89, 0], [-0.35, 0, 3.56]]}, {"site": "O1", "mean": -1.68, "tensor": [[-2.64, 0, -1.28], [0, -0.92, 0], [-0.85, 0, -1.49]]}, {"site": "O2", "mean": -1.41, "tensor": [[-1.34, 0, 0.4], [0, -1.07, 0], [0.57, 0, -1.81]]}, {"site": "O3", "mean": -1.82, "tensor": [[-1.42, -1.02, 0.25], [-1.01, -2.74, 0.52], [0.26, 0.51, -1.29]]}], "infrared_active_frequencies_cm-1": [45, 77, 112, 122, 204, 212, 309, 328, 431, 445, 480, 576, 601, 681, 972, 986, 1062, 1211], "permittivity_that_each_adds": [1.46, 0.28, 0.48, 0.01, 0.14, 0.04, 0.84, 0.34, 0.15, 0.07, 0.05, 0.06, 0.01, 0.06, 0.39, 0.1, 0.21, 0.11], "other_optical_frequencies_cm-1": [69, 142, 193, 198, 268, 327, 437, 490, 585, 585, 677, 990, 1006, 1085, 1276], "highest_polar_longitudinal_frequency_cm-1": 1285}, "ground_state": {"method": "r²SCAN+U", "program": "dft", "energy_above_hull_meV_per_atom": 0, "magnetic_order": "antiferromagnetic"}, "notes_on_the_results": {"notes": ["Of the 4.80 that the ions add to the mean permittivity, 1.46 comes from the vibration at 45 cm⁻¹ (kinetic energy 68% Ag and 19% O), 0.84 from that at 309 cm⁻¹ (63% Cr and 37% O) and 0.48 from that at 112 cm⁻¹ (62% Ag and 26% O). The polar vibrations' mean frequency, weighted by what each adds and taken over inverse squares, is 76 cm⁻¹.", "The lowest optical vibration's kinetic energy is 68% Ag and 19% O, and the highest one's 56% O and 44% S.", "The structure's symmetry forbids piezoelectricity.", "For comparison, the crystal was relaxed again and calculated wholly in PBEsol, with a U of 2.8 eV on Cr. Its volume there is 1.4% larger. Its gap on the k-mesh is then 1.95 eV. That gives a mean electronic permittivity of 3.64 and a static one of 10.2, with the lowest vibration at 29 cm⁻¹. That relaxation, and any run in PBEsol with phonons or Berry phases, count in this record's times, but not in its values."]}, "run_times": {"this_property": ["r²SCAN+U finite-difference Γ-point phonons with their ground state (24 atoms, 60 k-points, spin-polarised): 10 min on 16 vCPUs (AMD EPYC).", "r²SCAN+U single point with Berry-phase polarisation, 37 runs (24 atoms, 96 k-points, spin-polarised): 13 to 85 s each on 16 vCPUs, summing to 20 min.", "HSE06 single point (24 atoms, 16 k-points, spin-polarised): 52 s on 16 vCPUs (Intel Xeon).", "HSE06 DFPT permittivity and Born charges with their ground state (24 atoms, 16 k-points, further k-points of its own for the field's response, spin-polarised): 4.1 min on 32 vCPUs (Intel Xeon).", "PBEsol+U single point (24 atoms, 32 k-points, spin-polarised): 18 s on 4 vCPUs (AMD EPYC).", "PBEsol+U single point (24 atoms, 144 k-points, spin-polarised): 16 s on 16 vCPUs (AMD EPYC).", "PBEsol+U relaxation (24 atoms, 32 k-points, spin-polarised, 8 steps): 16 s on 16 vCPUs (AMD EPYC).", "PBEsol+U single point with band energies, 3 runs (24 atoms, 144 k-points, spin-polarised): from 30 s (bands at 15 k-points) to 48 s (bands at 135 k-points) on 16 vCPUs (AMD EPYC), summing to 1.9 min.", "PBEsol+U DFPT Γ-point phonons, permittivity and Born charges with their ground state (24 atoms, 60 k-points, further k-points of its own for the field's response, spin-polarised): 2.8 min on 16 vCPUs (AMD EPYC).", "Together these used 12 vCPU-hours."]}}